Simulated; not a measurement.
{"formula": "NiC2N2H4S4", "space_group": "P2_1/c", "property": "orbital make-up of the electronic states", "method": {"name": "r²SCAN+rVV10, with Löwdin's projections of the states", "program": "our DFT code", "known_error": "In our tests on 61 crystals, our DFT code and VASP agreed within 0.05 eV on a centre and 1 point on a share nine times in ten, but another choice of orbitals often changes a share by 10 to 60% of itself, and typically moves a centre by 0.1 eV, or by 0.3 for an early metal's d and 0.7 for a metal's p."}, "notes": ["Our DFT code projects the states on free atoms' orbitals, made orthogonal by Löwdin's method, and our own script averages over energy, so counts and shares are approximate.", "A shell's centre is the mean energy of the middle 80% of its filled states, over all its element's atoms, and its marks are the means around their 10% and 90% points. Its count includes its share of the bonds, so a formally empty shell has one too.", "Energies are from the valence-band top, and states are counted down to −12 eV. A shell may have gaps between its marks, so its centre is a mean and needn't be a level. Weight in a distant band can pull a mark far out, and the centre too.", "The shares of the highest filled and the lowest empty state are means over any states that are degenerate with them. Those within 0.3 eV can differ, since a flatter band nearby can outweigh that state.", "The rest of the states lies in shells that aren't named, such as most elements' outer s, or in no orbital, as between the atoms. Most metals' empty p shells aren't projected on, so their neighbours' counts and shares take in part of that weight."], "caution": "Some of these results are doubtful; see the notes after them.", "values": {"filled_shells": {"Ni 3d": {"electrons_per_atom": 8.8, "centre_eV": -1.08, "lower_mark_eV": -3.4, "upper_mark_eV": -0.1}, "C 2p": {"electrons_per_atom": 2.0, "centre_eV": -6.27, "lower_mark_eV": -9.9, "upper_mark_eV": -4.3}, "N 2p": {"electrons_per_atom": 4.0, "centre_eV": -7.58, "lower_mark_eV": -11.2, "upper_mark_eV": -2.6}, "H 1s": {"electrons_per_atom": 0.5, "centre_eV": -9.42, "lower_mark_eV": -11.3, "upper_mark_eV": -5.0}, "S 3p": {"electrons_per_atom": 4.3, "centre_eV": -3.42, "lower_mark_eV": -6.8, "upper_mark_eV": -1.4}}, "shares_within_0.3_eV_of_the_valence_band_top_percent": {"Ni 3d": 78, "S 3p": 16, "N 2p": 2, "C 2p": 1, "the rest": 4}, "shares_within_0.3_eV_of_the_conduction_band_bottom_percent": {"S 3p": 45, "Ni 3d": 42, "C 2p": 4, "N 2p": 2, "H 1s": 1, "the rest": 7}, "shares_of_the_highest_filled_state_percent": {"Ni 3d": 77, "S 3p": 17, "N 2p": 1, "C 2p": 1, "the rest": 4}, "shares_of_the_lowest_empty_state_percent": {"S 3p": 40, "Ni 3d": 38, "C 2p": 8, "N 2p": 4, "H 1s": 1, "the rest": 9}}, "structure": {"cell": {"a": 8.903, "b": 9.428, "c": 11.218, "beta": 128.76}, "sites": [["Ni", "4e", 0.2153, 0.1058, 0.1727], ["C", "4e", 0.0988, 0.7025, 0.372], ["C", "4e", 0.465, 0.5108, 0.2766], ["N", "4e", 0.2546, 0.7512, 0.895], ["N", "4e", 0.3129, 0.0428, 0.7541], ["H", "4e", 0.2149, 0.1021, 0.6599], ["H", "4e", 0.2655, 0.7447, 0.3103], ["H", "4e", 0.3, 0.0392, 0.8381], ["H", "4e", 0.3513, 0.6892, 0.9874], ["S", "4e", 0.0526, 0.723, 0.4985], ["S", "4e", 0.0844, 0.1116, 0.2857], ["S", "4e", 0.3583, 0.1092, 0.0688], ["S", "4e", 0.4839, 0.5062, 0.8469]], "relaxed_in": "r²SCAN+rVV10", "starting_structure": "a measured one from the Crystallography Open Database"}, "ground_state": {"method": "r²SCAN+rVV10", "program": "our DFT code", "energy_above_hull_meV_per_atom": 132, "magnetic_order": "none"}, "notes_on_the_results": {"notes": ["What a shell has below the lowest energy that is counted, as in the 2s bands of N, O and F, is left out, so its count can be short. That limit may run through a band here, so the marks and centres of N 2p and H 1s may depend on it.", "The remaining notes are on the crystal's structure and ground state.", "In our tests on crystals of molecules, so narrow a gap in r²SCAN+rVV10 was typically 40 to 50% narrower than HSE06's."]}, "run_times": {"this_property": ["Our DFT code, r²SCAN+rVV10 single point with density of states (52 atoms, 3×3×3 k-mesh, 294-point k-mesh for the density of states): 2.5 min on 16 vCPUs (Intel Xeon)."]}}